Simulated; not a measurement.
{"formula": "FeRhPt2", "space_group": "P4/mmm", "property": "magnetocrystalline anisotropy and orbital moments", "method": {"name": "r²SCAN with spin–orbit coupling, in the projected form, by second variation, summed by tetrahedra", "program": "dft", "known_error": "On 20 ferromagnetic metals in our tests, given their measured structures and orders, it had the measured easy direction for 16 and the anisotropy constant within a factor of two for 10, but another order can reverse its sign. r²SCAN has no unique form for spins that can tilt. On 60 random magnets with small cells, in the DFT code but with smearing, older PAW data and coarser k-meshes, the spin–orbit part in its multicollinear form, which we trust less, differed from the projected form's by a median of 21%, and had the other sign for 6. In the projected form, second variation came within 10% of self-consistent runs for 56 of the 58 of those that had both."}, "notes": ["The anisotropy field is 2K/M, the magnetic hardness is √(K/μ₀M²), and the bound on the energy product is for a coercivity as large as that field.", "With so heavy an element, second variation can be a third off a self-consistent result.", "The anisotropy is for 0 K, and includes the dipolar energy. We haven't tested the orbital moments against measurements.", "The remaining notes are on the crystal's structure and ground state.", "r²SCAN can give a metal moments that are too large, or that the real one lacks, and can choose the wrong order."], "values": {"anisotropy_constant_MJ_per_m3": 5.31, "anisotropy_energy_meV_per_magnetic_atom": 1.9, "easy_axis": "c", "direction_is_clear_of_the_k_point_error": true, "anisotropy_field_T": 14, "magnetic_hardness_parameter": 2.71, "bound_on_the_energy_product_kJ_per_m3": 180, "spin_magnetisation_T": 0.95, "orbital_moments_μB": {"spins along c": {"Fe": 0.07, "Rh": 0.056, "Pt": 0.057}, "spins along a": {"Fe": 0.072, "Rh": 0.042, "Pt": 0.059}}}, "structure": {"cell": {"a": 3.828, "c": 3.899}, "sites": [["Fe", "1a", 0, 0, 0], ["Rh", "1c", 0.5, 0.5, 0], ["Pt", "2e", 0, 0.5, 0.5]], "relaxed_in": "r²SCAN", "starting_structure": "a calculated one from the Open Quantum Materials Database"}, "ground_state": {"method": "r²SCAN", "program": "dft", "energy_above_hull_meV_per_atom": 0, "magnetic_order": "ferromagnetic"}, "notes_on_the_results": {"notes": ["Spin–orbit coupling is added to the collinear state by second variation. In r²SCAN the spin moments within atomic spheres are Fe 3.49, Rh 0.69, Pt 0.34 μB. The magnetic atoms are taken to be those of Fe.", "The easy axis is c. Spins at right angles to it, along a, cost 1.90 meV per magnetic atom more, so K = 5.31 MJ/m³, to within about 0.16 from the k-points and how they are summed.", "In meV per magnetic atom, the energy along a less that along c is made of +1.89 from spin–orbit coupling in second variation with smearing, +0.02 from removing the smearing and −0.01 from the dipolar fields between the atoms (without a sample's shape). Half the change in each element's spin–orbit energy is Fe −0.11, Rh −0.90, Pt +2.85. That splits what two elements cause together equally between them, and would add up to the first part if second order were exact.", "Orbital moments are means over a site's atoms, projected on orthogonalised (Löwdin) atomic orbitals, in second variation, and positive where parallel to the atom's spin.", "The dipolar part is summed over the spin density of the run without spin–orbit coupling. It leaves out each atom's field on itself, taking an atom to be all the points that lie nearest to it.", "In its projected form, r²SCAN sees the spin density only along the direction that is being tested, so a tilt of the spins away from that direction has no exchange field.", "The finest k-mesh has 18,522 points. The directions' energies are summed on it by tetrahedra, which have no smearing but converge more slowly with the k-mesh. The density, the spin and orbital moments and the elements' shares have a Gaussian smearing of 0.1 eV. The PAW data and the cutoff, of 627 eV, are the defaults of the DFT code."]}, "run_times": {"this_property": ["r²SCAN single point (4 atoms, 686 k-points, spin-polarised): 10 s on 4 vCPUs (Intel Xeon).", "NumPy and SciPy, dipolar sum over the spin density: 1 s on 4 vCPUs (Intel Xeon).", "r²SCAN single point with force-theorem magnetic anisotropy, continued from the converged state, 2 runs (4 atoms, 686 k-points, spin-polarised): 76 s (5,488-point k-mesh for the non-self-consistent bands) and 2.5 min (18,522-point k-mesh for the non-self-consistent bands) on 4 vCPUs (Intel Xeon).", "Together these used 16 vCPU-minutes."]}}